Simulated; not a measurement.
{"formula": "Ag2CdI4", "space_group": "I-42m", "property": "Seebeck coefficient against doping and temperature", "of": {"carriers": "electrons"}, "method": {"name": "Boltzmann equation at a constant relaxation time, on r²SCAN's bands with spin–orbit coupling and without rVV10", "program": "The DFT code and BoltzTraP2 26.3.1", "known_error": "In our only tests with gaps over 1 eV in r²SCAN, on three oxides and TiCoSb, whose gaps reach 2.2 eV, it fell short of all 14 measured coefficients, typically by a third."}, "notes": ["BoltzTraP2 interpolated the bands from 84 k-points that symmetry leaves distinct, and misses further points near the edges by about 1 meV.", "Each mass is that of one parabolic band with as many electrons and the same conductivity or Seebeck coefficient.", "The values without an axis are for grains of all orientations side by side.", "While one sign of carrier conducts, the coefficient depends on how the relaxation time changes with energy, and not on its length. The second set of values has scattering in proportion to the density of states, which in doped crystals missed measurements by more, nearly always falling short, and sometimes had the wrong sign.", "The highest power factor is sought among the dopings of 10¹⁷ to 10²¹ per cm³ that give the coefficient the carriers' own sign, and leave the Fermi level within 0.5 eV of the gap.", "Doping only moves the Fermi level in the static crystal's bands, which is crude at 10²¹ per cm³. Phonon drag and polarons are left out, and whether the crystal can be so doped or so heated isn't calculated.", "The remaining notes are on the crystal's structure and ground state.", "r²SCAN+rVV10 puts Cu's and Ag's filled d levels too high, so such a compound's gap is typically 1 to 2 eV too narrow, and can close.", "With spin–orbit coupling a gap in r²SCAN+rVV10 is usually too narrow, so it needn't be nearer the real one than the gap without."], "caution": "Some of these results are doubtful; see the notes after them.", "values": {"net_doping_per_cm3": [1e+18, 1e+19, 1e+20, 1e+21], "seebeck_coefficient_microvolt_per_K": {"300 K": [-324, -145, -41, null], "600 K": [-417, -226, -80, null], "900 K": [-474, -280, -116, null]}, "seebeck_coefficient_with_scattering_by_density_of_states_microvolt_per_K": {"300 K": [-272, -103, -15, null], "600 K": [-360, -172, -35, null], "900 K": [-412, -218, -57, null]}, "seebeck_coefficient_by_axis_microvolt_per_K": {"a": {"300 K": [-325, -145, -41, null], "600 K": [-418, -227, -81, null], "900 K": [-476, -282, -119, null]}, "c": {"300 K": [-324, -144, -39, null], "600 K": [-415, -224, -76, null], "900 K": [-470, -276, -109, null]}}, "conductivity_over_relaxation_time_1e18_per_ohm_m_s": {"300 K": [0.1, 0.97, 7.8, null], "600 K": [0.092, 0.9, 7.5, null], "900 K": [0.084, 0.83, 7.0, null]}, "conductivity_over_relaxation_time_by_axis_1e18_per_ohm_m_s": {"a": {"300 K": [0.11, 1.0, 8.4, null], "600 K": [0.098, 0.96, 8.1, null], "900 K": [0.09, 0.88, 7.6, null]}, "c": {"300 K": [0.088, 0.85, 6.7, null], "600 K": [0.081, 0.79, 6.4, null], "900 K": [0.073, 0.71, 5.9, null]}}, "fermi_level_above_the_conduction_band_bottom_eV": {"300 K": [-0.03, 0.05, 0.25, null], "600 K": [-0.12, 0.01, 0.24, null], "900 K": [-0.23, -0.05, 0.22, null]}, "conductivity_mass_in_electron_masses": {"300 K": [0.28, 0.29, 0.36, null], "600 K": [0.31, 0.31, 0.38, null], "900 K": [0.33, 0.34, 0.4, null]}, "seebeck_mass_in_electron_masses": {"300 K": [0.27, 0.27, 0.29, null], "600 K": [0.28, 0.28, 0.3, null], "900 K": [0.29, 0.29, 0.31, null]}, "highest_power_factor_over_relaxation_time_1e10_W_per_m_K2_s": {"300 K": 2.0, "600 K": 5.5, "900 K": 9.7}, "doping_at_that_power_factor_per_cm3": {"300 K": 1e+19, "600 K": 3e+19, "900 K": 7e+19}, "seebeck_coefficient_at_that_power_factor_microvolt_per_K": {"300 K": -138, "600 K": -140, "900 K": -141}, "gap_of_these_bands_eV": 1.97}, "structure": {"cell": {"a": 6.386, "c": 12.574}, "sites": [["Ag", "4d", 0, 0.5, 0.25], ["Cd", "2a", 0, 0, 0], ["I", "8i", 0.2339, 0.2339, 0.384]], "relaxed_in": "r²SCAN+rVV10", "starting_structure": "a calculated one from the Materials Project"}, "ground_state": {"method": "r²SCAN+rVV10", "program": "dft", "energy_above_hull_meV_per_atom": 21, "magnetic_order": "none"}, "notes_on_the_results": {"notes": ["The bands have a gap of 1.97 eV, against a gap of 2.21 eV without spin–orbit coupling.", "Within 0.3 eV of their bottom, the conduction bands have minima at Γ (one valley).", "A null Seebeck coefficient at one doping is where the Fermi level would lie over 0.5 eV beyond the gap, which wasn't calculated."]}, "run_times": {"this_property": ["r²SCAN single point, 2 runs (7 atoms): 9 s (32 k-points) and 11 s (147 k-points) on 4 vCPUs (AMD EPYC).", "r²SCAN single point with band energies, 2 runs (7 atoms, 32 k-points): 7 s (bands at 3 k-points) and 20 s (bands at 39 k-points) on 4 vCPUs (AMD EPYC).", "r²SCAN+SOC single point with band energies, 3 runs (7 atoms, 32 k-points): from 6 s (bands at 22 k-points) to 40 s (bands at 70 k-points) on 16 vCPUs, summing to 53 s.", "BoltzTraP2, band interpolation and Boltzmann transport (7 atoms, 12 bands, 84 irreducible k-points): 5 s on 4 vCPUs (AMD EPYC).", "BoltzTraP2, band interpolation and search for valleys (7 atoms, 12 bands, 84 irreducible k-points): 3 s on 4 vCPUs (AMD EPYC).", "Together these used 18 vCPU-minutes."]}}